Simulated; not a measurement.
{"formula": "K2FeVS4", "space_group": "Fddd", "property": "band gap", "method": {"name": "HSE06, without phonons or spin–orbit coupling", "program": "dft", "known_error": "In our tests on 44 magnetic insulators of 3d metals, HSE06 missed the measured gap, mostly an edge of absorption, by 0.7 eV on average, and was usually too wide."}, "notes": ["Whether the gap is direct is judged in the zone of the magnetic cell, which is twice as large as the crystal's primitive cell and folds its bands.", "HSE06 can open a false gap in a magnetic chalcogenide, pnictide or intermetallic compound of V, Cr, Fe, Co or Ni that is really a metal, or make a real gap far too wide: in one of our tests three times the measured one.", "The remaining notes are on the crystal's structure and ground state.", "r²SCAN's large moments can open a gap in a chalcogenide or pnictide of Fe, Co or Ni that is really a metal, as FeSe is, though a real gap may also be over twice as wide.", "r²SCAN+rVV10 can choose the wrong magnetic order, or give one to a crystal that really has none."], "structure": {"origin_choice": 2, "cell": {"a": 5.418, "b": 12.761, "c": 22.595}, "sites": [["K", "16g", 0.125, 0.125, 0.4471], ["Fe", "8a", 0.125, 0.125, 0.125], ["V", "8b", 0.125, 0.125, 0.625], ["S", "32h", 0.1141, 0.2756, 0.9297]], "relaxed_in": "r²SCAN+rVV10", "starting_structure": "a guess, made by putting other elements into a structure that a learned potential had relaxed, and scaling its cell"}, "values": {"band_gap_eV": 2.01, "gap_type": "indirect", "least_direct_gap_eV": 2.12}, "ground_state": {"method": "r²SCAN+rVV10", "program": "dft", "energy_above_hull_meV_per_atom": 0, "band_gap_eV": 0.91, "magnetic_order": "antiferromagnetic"}, "run_times": {"this_property": ["HSE06 single point with band energies (32 atoms, 10 k-points, bands at 7 k-points, spin-polarised): 88 s on 32 vCPUs (Intel Xeon)."]}}